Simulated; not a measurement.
{"formula": "PdAgGa3", "space_group": "C2/m", "property": "relaxed structure and formation energy", "method": {"name": "r²SCAN", "program": "dft", "known_error": "On alloys and other crystals with few anions or none in our tests, it missed measured formation enthalpies by 0.05 eV per atom and volumes by 1.5% on average. Its competing phases and elements may have used any of our builds. Put on one zero, their energies agreed within 0.13 meV per atom in nine of ten, but about one magnetic run in fifty ended in another state."}, "notes": ["A learned potential took the relaxation's first steps, and DFT finished it. No distortion of lower symmetry was looked for, except any that an order of spins or orbitals brings, so the crystal may be unstable against one.", "The hull is built from a list of measured and predicted phases of these elements, in the same method. Most of those were relaxed by a learned potential and then loosely by DFT, which in a few left the potential's cell as it was.", "In our tests the cohesive energies of 22 transition metals missed by 0.4 eV per atom on average, and a compound carries its elements' errors in proportion.", "The states at the Fermi level are averaged over about 0.1 eV.", "A label such as Ga1 counts that element's sites, in the structure's order.", "The formation energy is relative to fcc Pd (ferromagnetic in r²SCAN, unlike the real metal; the moments lower that metal by about 10 meV per Pd atom), fcc Ag and α-Ga.", "Our list of phases has no other structure of this formula, so none was compared."], "structure": {"cell": {"a": 7.12, "b": 7.357, "c": 6.677, "beta": 102.48}, "sites": [["Pd", "4i", 0.1024, 0, 0.3374], ["Ag", "4i", 0.4361, 0, 0.1837], ["Ga", "4g", 0, 0.1845, 0], ["Ga", "8j", 0.2187, 0.1869, 0.6816]], "relaxed_in": "r²SCAN", "before_relaxation": {"source": "a calculated one from the Alexandria database", "space_group": "C2/m", "cell": {"a": 7.107, "b": 7.538, "c": 6.806, "beta": 103.34}, "sites": [["Pd", "4i", 0.1054, 0, 0.3394], ["Ag", "4i", 0.4382, 0, 0.1822], ["Ga", "4g", 0, 0.1843, 0], ["Ga", "8j", 0.2131, 0.1909, 0.6791]]}}, "values": {"formation_energy_eV_per_atom": -0.185, "energy_above_hull_meV_per_atom": 97, "cohesive_energy_eV_per_atom": 3.28, "band_gap_eV": 0.0, "states_at_fermi_level_per_eV_per_atom": 0.27, "unenhanced_sommerfeld_coefficient_mJ_per_K2_per_mol_of_atoms": 0.64, "density_g_per_cm3": 8.24, "volume_Å3_per_atom": 17.08, "magnetic_order": "none", "dimensions_of_bonding": 3, "is_polar": false, "nearest_neighbours_Å": {"Pd–Ga": 2.6, "Ag–Ga": 2.71}, "neighbours": {"Pd": "8 Ga (2 at 2.60 and 6 at 2.65 Å), 1 Ag at 2.78 Å and 1 Pd at 2.87 Å", "Ag": "8 Ga (2 at 2.71, 4 at 2.79 and 2 at 3.37 Å), 1 Pd at 2.78 Å and 1 Ag at 2.80 Å", "Ga1": "2 Pd at 2.60 Å, 4 Ag (2 at 2.71 and 2 at 3.37 Å) and 5 Ga (1 at 2.71, 2 at 2.75 and 2 at 2.89 Å)", "Ga2": "3 Pd at 2.65 Å, 4 Ga (1 at 2.72, 2 at 2.75 and 1 at 2.89 Å) and 2 Ag at 2.79 Å"}, "lowest_mixture_of_other_formulas": [{"formula": "Pd3Ga7", "space_group": "Im-3m", "share_of_atoms": 0.667, "formation_energy_eV_per_atom": -0.418, "structure_is_from": "the Materials Project"}, {"formula": "Ag3Ga", "space_group": "R3", "share_of_atoms": 0.267, "formation_energy_eV_per_atom": -0.014, "structure_is_by_analogy": true}, {"formula": "Ga", "share_of_atoms": 0.067}], "energy_above_that_mixture_meV_per_atom": 97}, "notes_on_the_results": {"notes": ["No lower state came from starting with parallel or opposed spins.", "Its electrons could fill whole bands, but these overlap the next by at least 1.49 eV."]}, "run_times": {"relaxation_and_ground_state": ["The learned potential PET-MAD, first guess at the structure, which DFT may not use (10 atoms): 11 s on 4 vCPUs (AMD EPYC).", "r²SCAN single point, 5 runs (10 atoms): from 14 s (196 k-points, light settings) to 21 s (240 k-points, light settings) on 4 vCPUs (Intel Xeon), summing to 91 s.", "r²SCAN single point, 9 runs: from 7 s (10 atoms, 605 k-points) to 25 s (20 atoms, 120 k-points, spin-polarised, light settings) on 16 vCPUs, summing to 2.0 min.", "r²SCAN relaxation, 2 runs (10 atoms, 6 steps): 15 s (605 k-points) and 17 s (240 k-points) on 16 vCPUs.", "r²SCAN single point with band energies (10 atoms, 252 k-points, bands at 393 k-points): 23 s on 16 vCPUs (Intel Xeon).", "Together these used 54 vCPU-minutes."]}}